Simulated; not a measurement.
{"formula": "SnVSbO6", "space_group": "P4_2nm", "property": "surface energy and band edges", "of": {"face": "(0 0 1)", "terminations": ["half a plane of SbO2, with VO2 at 1.53 Å beneath it as cut", "half a plane of SbO2, with SnO2 at 1.56 Å beneath it as cut"]}, "method": {"name": "r²SCAN+U (U = 1 eV on V) on a slab, with HSE06 for the band edges that are marked so", "program": "dft"}, "notes": ["The cut leaves half of one plane on each side, and a face that ends in a whole plane can have very different values.", "The cut breaks 9.2 Sb–O (1.99 to 2.00 Å), 4.6 Sn–O (2.05 Å) and 4.6 V–O (2.03 Å) bonds per nm², for the two new faces together.", "The slab's two sides differ, so its energy and stress are their means, and any pair of numbers is in the order of the terminations.", "The slab is bare and stoichiometric. A learned potential (PET-OMat) chose its cut and starting positions, from which r²SCAN+U relaxed it, with its middle held.", "The values leave out spin–orbit coupling.", "The remaining notes are on the crystal's structure and ground state.", "In our tests on oxides, the gap in r²SCAN with a U missed measured ones by 0.5 eV on average, and was about as often too wide as too narrow.", "r²SCAN+U can choose the wrong magnetic order, or give one to a crystal that really has none."], "caution": "Some of these results are doubtful; see the notes after them.", "structure": {"cell": {"a": 4.664, "c": 9.41}, "sites": [["Sn", "2a", 0, 0, 0], ["V", "2a", 0, 0, 0.3321], ["Sb", "2a", 0, 0, 0.6656], ["O", "4c", 0.1899, 0.1899, 0.5017], ["O", "4c", 0.1969, 0.1969, 0.8279], ["O", "4c", 0.1989, 0.1989, 0.1678]], "relaxed_in": "r²SCAN+U (U = 1 eV on V)", "starting_structure": "a guess, made by putting other elements into another crystal's structure, and relaxing or resizing it with learned potentials", "slab": {"atoms": 108, "thickness_A": 28.2, "surface_cell": {"a": 4.66, "b": 9.33, "gamma": 90.0}}}, "values": {"mean_surface_energy_J_per_m2": null, "ionisation_energy_eV": null, "electron_affinity_eV": null}, "ground_state": {"method": "r²SCAN+U", "program": "dft", "energy_above_hull_meV_per_atom": 0, "magnetic_order": "antiferromagnetic"}, "notes_on_the_results": {"notes": ["Those differ slightly, which adds to the error of any difference between the runs, and can by itself fail a check.", "The slab, or the cell that it's set against, may not have kept the crystal's state of spins and orbitals, since the slab has under a quarter of that cell's gap. So its figures are unreliable, and none is given as a value.", "In the slab's middle, the orbitals that have a U started from the crystal's own filling. Near its faces they went on from a thinner slab's, which had started from that too. The free atoms were slightly shaken. Some or all of the outer V ions ended in another filling than the crystal's. The outer ions' other fillings weren't searched, and one may lie lower."], "on_the_method": {"known_error": "None applies, since it gives no value."}}, "run_times": {"this_property": ["The learned potential PET-OMat, first guess at the structure, which DFT may not use (36 atoms): 9 s on 4 vCPUs (Intel Xeon).", "The learned potential PET-OMat, screening and relaxations of candidate slabs, 5 runs: from 11 s (at most 96 atoms) to 6.5 min (at most 200 atoms, 8 faces) on 16 vCPUs (Intel Xeon), summing to 12 min.", "r²SCAN+U relaxation in a fixed cell, 13 runs (spin-polarised): from 56 s (36 atoms, 45 k-points, 5 steps) to 52 min (108 atoms, 32 k-points, cell with vacuum, 13 steps) on 16 vCPUs, summing to 2.8 h.", "r²SCAN+U relaxation in a fixed cell, 3 runs (spin-polarised): from 10 min (36 atoms, 504 k-points, 6 steps) to 39 min (180 atoms, 16 k-points, cell with vacuum, 8 steps) on 32 vCPUs (Intel Xeon), summing to 66 min.", "r²SCAN+U single point, 17 runs (spin-polarised): from 24 s (36 atoms, 36 k-points) to 14 min (108 atoms, 72 k-points, cell with vacuum) on 16 vCPUs, summing to 83 min.", "r²SCAN+U single point, 5 runs (spin-polarised, cell with vacuum): from 16 min (108 atoms, 72 k-points) to 52 min (180 atoms, 36 k-points) on 32 vCPUs (Intel Xeon), summing to 2.8 h.", "r²SCAN+U single point with band energies, 2 runs (spin-polarised): 29 s (36 atoms, 45 k-points, bands at 1 k-point) and 19 min (216 atoms, 6 k-points, bands at 14 k-points, cell with vacuum) on 16 vCPUs (AMD EPYC).", "HSE06 single point with band energies (36 atoms, 45 k-points, bands at 2 k-points, spin-polarised): 3.4 min on 32 vCPUs (Intel Xeon).", "HSE06 single point, 2 runs (spin-polarised, cell with vacuum): 5.2 h (72 atoms, 15 k-points) and 5.2 h (144 atoms, 2 k-points) on 32 vCPUs (Intel Xeon).", "HSE06 single point, unfinished (72 atoms, 15 k-points, spin-polarised, cell with vacuum): 15 h on 16 vCPUs (Intel Xeon).", "r²SCAN+U single point (180 atoms, 6 k-points, spin-polarised, cell with vacuum): 32 min on 32 vCPUs (AMD EPYC).", "HSE06 single point, out of memory (108 atoms, 6 k-points, spin-polarised, cell with vacuum): 93 s on 32 vCPUs (Intel Xeon).", "Together these used 792 vCPU-hours.", "These runs were for 4 cuts of its faces together."]}}